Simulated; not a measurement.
{"property": "how strain changes a hop's barrier", "host": "α-quartz", "formula": "SiO2", "defect": "an interstitial H", "symbol": "H_i", "method": "Plane-wave PAW DFT, in a supercell of 144 sites with one k-point away from Γ, Gaussian smearing of 0.01 eV and no symmetry, at 0 K and without vibrations, dispersion or spin–orbit coupling. The starts are the lowest form and the highest saddle of the lowest path for long-range travel that a search with elastic bands had found in r²SCAN, without strain and with an older build. r²SCAN relaxed the atoms to 0.005 eV/Å without strain, and to 0.01 at each strain of the series. The saddle, to twice those forces, came from a minimum-mode search that tested its curvature and order once but not its ends, and was mostly followed by relaxations across that mode and our own Newton steps along it. HSE06 and PBEsol each moved the atoms again, without strain. Each method has its own lattice and elastic constants, and its cutoff's middle is 570 eV in r²SCAN, 510 eV in HSE06 and 510 eV in PBEsol. Each relaxed cell was searched for lower electronic states. A strained one starts from the unstrained structure and magnetic order, so another form may come lower under strain. Dipoles come from the stress less the perfect supercell's, averaged over the defect's own symmetry. Charged formation energies have Kumagai and Oba's correction, with r²SCAN's static permittivity and its slope in the strain. Their dipoles take the band edge's own slope, in place of the program's estimated offset. A barrier is a plain difference of energies.", "known_error": "This kind missed its check against measurements. The main methods missed five measured migration volumes, all small, by 93% of their mean size on average. Only one was in a host with a gap, germanium, where r²SCAN has the right sign but over twice the size. No saddle's anisotropy was checked. A migration volume can depend on the supercell's size, mostly in oxides and Ge. In r²SCAN a larger supercell changed 13 of 77 migration volumes by over 10% and 0.5 Å³, with a median of 19% among those. Ten of them were among the 32 in oxides, and two among the five in Ge.", "definitions": "Strain and stress are positive in tension. The conventional cell's a lies along x and its b in the plane of x and y, and tensors are listed as xx, yy, zz, yz, xz and xy. The elastic dipole is minus the formation energy's slope in the strain, with the atoms' chemical potentials fixed. The relaxation volume is that energy's slope in the pressure, where 1 Å³ is 6.24 meV/GPa. It's the crystal's change of volume at a fixed number of sites. An atom's listed neighbours are only its nearest, and may leave out bonds that are over about a tenth longer. A charged defect's values depend on where its electrons go, and have the Fermi level tied to the valence band's top unless they name the conduction band. Where a strain splits either edge, dipoles and slopes take its mean. The barrier is the saddle's energy over the lowest form's, which needn't lie beside it, and leaves out the defect's formation. The migration dipole is the saddle's less the mean over the lowest form's orientations, and a positive migration volume means that pressure raises the barrier. Under biaxial strain the crystal is a film on the named plane with a free face, and under uniaxial stress a bar along the named direction with free sides, both by linear elasticity. Slopes are for the printed orientation under each equivalent plane or direction. The series takes at each sign the one that lowers the energy most, as if the defect could turn, and does so for the form and the saddle separately, so it gives the easiest copy of this hop, which needn't be enough for long-range travel. The barrier's slopes hold only while a strain splits the lowest form's orientations by less than kT.", "notes": ["In this host relaxation volumes, and the slopes that follow from them, can depend on the supercell's size. In r²SCAN a larger supercell changed 5 of 14 tested states' relaxation volumes in this host by 12 to 26%.", "The search for this path had a lower r²SCAN barrier in a larger supercell, so the barrier here, and any rate from it, probably depends on the cell's size.", "This charge needn't be the stable one at a given Fermi level.", "Without strain, one such path runs only along one line, or any equivalent one, and the search found none as low that spreads further."], "host_crystal": {"space_group": "P3_221", "a_b_c_Å": {"r²SCAN": [4.919, 4.919, 5.416], "HSE06": [4.982, 4.982, 5.467], "PBEsol": [4.949, 4.949, 5.441]}, "volume_per_atom_Å3": {"r²SCAN": 12.61, "HSE06": 13.06, "PBEsol": 12.82}, "bulk_modulus_GPa": {"r²SCAN": 38, "HSE06": 32, "PBEsol": 31}, "elastic_constants_in_r²SCAN_GPa": {"C11": 86, "C12": 9, "C13": 12, "C14": 18, "C24": -18, "C33": 106, "C44": 59, "C56": 18, "C66": 39}, "band_gap_eV": {"r²SCAN": 6.61, "HSE06": 7.7, "PBEsol": 5.73}, "gap_under_pressure_meV_per_GPa": {"r²SCAN": 93.1, "HSE06": 105.0, "PBEsol": 78.1}}, "lowest_form": {"charge": 1, "net_spin_μB": 0, "structure_in_r²SCAN": {"point_group_within_0.1_Å": "1", "in_words": "One H lies between the sites, with 1 O at 0.99 Å. The host's other largest moves are O by 0.38 Å and O by 0.30 Å.", "nearest_atoms_Å": ["H 0.00 0.00 0.00", "O -0.02 -0.99 -0.09", "O -0.01 1.93 0.18"]}, "Bader_charges_and_volumes_in_r²SCAN": "H +0.68 e and 1.6 Å³; the perfect host's O -1.68 e and 17.6 Å³; the perfect host's Si +3.37 e and 2.7 Å³", "elastic_dipole_eV": {"r²SCAN": [0.4, -1.4, 0.5, -0.5, -0.3, -0.1], "HSE06": [0.2, -1.0, 0.2, -0.6, -0.1, -0.2], "PBEsol": [0.3, -2.0, 0.3, -0.5, -0.2, 0.0]}, "relaxation_volume_Å3": {"r²SCAN": -0.9, "HSE06": -1.1, "PBEsol": -2.7}, "relaxation_volume_with_the_Fermi_level_at_the_conduction_band_Å3": {"r²SCAN": 14.0, "HSE06": 15.8, "PBEsol": 9.8}}, "saddle": {"charge": 1, "net_spin_μB": 0, "structure_in_r²SCAN": {"point_group_within_0.1_Å": "1", "in_words": "One H lies between the sites, with 2 O at 1.25 to 1.26 Å. One O lies between the sites, with 1 H at 1.26 Å and 2 Si at 1.70 Å. A site of O, which in the perfect crystal has 2 neighbours at a mean 1.61 Å, is empty, with 1 Si at 1.57 Å and 1 Si at 1.74 Å from its middle. The host's other largest moves are O by 0.53 Å, O by 0.35 Å, O by 0.33 Å and O by 0.33 Å.", "nearest_atoms_Å": ["O 0.14 -0.12 0.05", "H -0.36 0.83 -0.60", "O -0.79 1.86 -1.17", "Si 0.17 -1.65 -0.71", "Si 1.22 0.58 1.17", "O -0.28 -2.78 0.31", "O 1.85 -0.37 2.27", "O 2.36 1.13 0.20"]}, "Bader_charges_and_volumes_in_r²SCAN": "H +0.66 e and 1.3 Å³; O -1.60 e and 15.4 Å³", "elastic_dipole_eV": {"r²SCAN": [-0.3, 0.2, 1.1, 4.9, -4.2, 2.3], "HSE06": [-0.8, -1.1, 0.1, 5.5, -4.8, 1.7], "PBEsol": [-0.4, -0.1, 0.9, 4.6, -4.1, 2.1]}, "relaxation_volume_Å3": {"r²SCAN": 1.2, "HSE06": -3.4, "PBEsol": 0.2}, "relaxation_volume_with_the_Fermi_level_at_the_conduction_band_Å3": {"r²SCAN": 16.1, "HSE06": 13.5, "PBEsol": 12.8}}, "hop": {"largest_moves_between_its_ends": "H by (0.1, -0.9, 1.8) Å", "barrier_eV": {"r²SCAN": 0.42, "HSE06": 0.43, "PBEsol": 0.28}, "migration_dipole_eV": {"r²SCAN": [0.2, 0.7, 0.7, 4.9, -4.2, 2.3], "HSE06": [-0.4, -0.7, -0.1, 5.5, -4.8, 1.7], "PBEsol": [0.4, 0.7, 0.5, 4.6, -4.1, 2.1]}, "migration_volume_Å3": {"r²SCAN": 2.1, "HSE06": -2.2, "PBEsol": 2.9}, "slopes_of_the_barrier": {"meV_per_%_of_biaxial_strain": {"(0 0 1)": {"r²SCAN": -7, "HSE06": 11, "PBEsol": -11}}, "meV_per_%_of_strain_under_uniaxial_stress": {"[1 0 0]": {"r²SCAN": 17, "HSE06": 25, "PBEsol": 14}, "[1 1 0]": {"r²SCAN": -49, "HSE06": -35, "PBEsol": -48}, "[0 1 0]": {"r²SCAN": 23, "HSE06": 27, "PBEsol": 19}}}, "classical_rates_with_an_assumed_prefactor_of_1e13_per_s": {"at_400_°C": {"log10_of_hops_per_s": {"r²SCAN": 9.9, "HSE06": 9.8, "PBEsol": 10.9}, "factor_at_1_GPa_of_pressure": {"r²SCAN": 0.79, "HSE06": 1.3, "PBEsol": 0.73}, "range_of_the_methods_in_decades": 1.1}}}, "agreement_of_the_methods": "Each of the defect's volumes and slopes has 3 methods. Of the 9 that aren't close to zero, they differ on the sign of 3 (the volume of the saddle, the migration volume and the biaxial slope for the barrier on (0 0 1)), and their range is a median 42% of the largest size.", "series_in_r²SCAN": {"hydrostatic_pressure": {"volume_change_%": [-1.5, 0.0, 1.5], "pressure_GPa": [0.59, 0.0, -0.55], "lowest_form": {"mean_distance_from_H_to_its_1_nearest_O_Å": [0.997, 0.995, 0.994]}, "saddle": {"mean_distance_from_H_to_its_2_nearest_O_Å": [1.255, 1.256, 1.257]}, "barrier_eV": [0.426, 0.417, 0.411]}, "biaxial_strain_on_(0 0 1)": {"strain_%": [-2.0, -1.0, 0.0, 1.0, 2.0], "stress_GPa": [-2.01, -0.96, 0.0, 0.89, 1.7], "volume_change_per_unit_strain": 1.77, "lowest_form": {"mean_distance_from_H_to_its_1_nearest_O_Å": [1.0, 0.998, 0.995, 0.994, 0.992]}, "saddle": {"mean_distance_from_H_to_its_2_nearest_O_Å": [1.254, 1.255, 1.256, 1.258, 1.26]}, "barrier_eV": [0.442, 0.427, 0.417, 0.412, 0.414]}, "uniaxial_stress_along_[1 0 0]_unless_another_is_named": {"strain_%": [-1.0, 0.0, 1.0], "stress_GPa": [-0.77, 0.0, 0.77], "volume_change_per_unit_strain": 0.74, "lowest_form": {"direction": ["[1 1 0]", null, "[1 0 0]"], "mean_distance_from_H_to_its_1_nearest_O_Å": [0.997, 0.995, 0.996]}, "saddle": {"direction": ["[0 1 0]", null, "[1 1 0]"], "mean_distance_from_H_to_its_2_nearest_O_Å": [1.254, 1.256, 1.254]}, "barrier_eV": [0.401, 0.417, 0.382]}}, "run_times": ["r²SCAN relaxation and search for lower states of the perfect supercell, in the DFT code (144 atoms): 97 s on 8 vCPUs (AMD EPYC).", "r²SCAN relaxation and search for lower states, in the DFT code (145 atoms): 101 s on 8 vCPUs (AMD EPYC).", "r²SCAN relaxations and searches for lower states under strain of the perfect supercell, in the DFT code, 5 runs (144 atoms): 147 to 279 s each on 8 vCPUs (AMD EPYC).", "r²SCAN relaxations and searches for lower states under strain, in the DFT code (145 atoms): 647 s on 8 vCPUs (AMD EPYC).", "r²SCAN saddle search and search for lower states, in the DFT code (145 atoms): 438 s on 8 vCPUs (AMD EPYC).", "r²SCAN saddle searches and searches for lower states under strain, in the DFT code (145 atoms): 744 s on 8 vCPUs (AMD EPYC).", "HSE06 relaxation and search for lower states of the perfect supercell, in the DFT code (144 atoms): 24 s on one H200.", "HSE06 relaxation and search for lower states, in the DFT code (145 atoms): 23 s on one H200.", "HSE06 saddle search and search for lower states, in the DFT code (145 atoms): 51 s on one H200.", "PBEsol relaxation and search for lower states of the perfect supercell, in the DFT code (144 atoms): 44 s on 8 vCPUs (AMD EPYC).", "PBEsol relaxation and search for lower states, in the DFT code (145 atoms): 49 s on 8 vCPUs (AMD EPYC).", "PBEsol saddle search and search for lower states, in the DFT code (145 atoms): 46 s on 8 vCPUs (AMD EPYC)."]}